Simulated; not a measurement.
{"formula": "Na3GdI2Br4", "space_group": "C2", "property": "magnetic ground state among collinear orders", "method": {"name": "r²SCAN+rVV10", "program": "dft", "known_error": "On compounds whose moments are Gd's in our tests, it told rightly whether a magnet has a net moment or is an antiferromagnet in 74 of 88, and gave a net moment to 14 of the 68 antiferromagnets. Its competing phases and elements may have used any of our builds. Put on one zero, their energies agreed within 0.13 meV per atom in nine of ten, but about one magnetic run in fifty ended in another state."}, "notes": ["The moments are spins alone, and a site's is that within a sphere whose radius is about 0.4 of its atom's shortest bond.", "The values with spin–orbit coupling rest on a further run, with no atom moved and the spins started along c. All the others leave it out.", "The gap of a halide in r²SCAN+rVV10 is typically 25 to 35% too narrow, by our tests.", "With spin–orbit coupling a gap in r²SCAN+rVV10 is usually too narrow, so it needn't be nearer the real one than the gap without."], "caution": "Some of these results are doubtful; see the notes after them.", "values": {"magnetic_order": "ferromagnetic", "kind_of_order_is_decided_in_this_method": false, "net_moment_μB_per_formula_unit": 7.0, "magnetisation_T": 0.25, "site_moments_μB": {"Gd": 6.97}, "with_spin_orbit": {"sizes_of_spin_moments_μB": {"Gd": 6.95}, "net_spin_moment_μB_per_formula_unit": 6.98}, "without_it_on_the_same_k_points": {"sizes_of_spin_moments_μB": {"Gd": 6.97}, "net_spin_moment_μB_per_formula_unit": 7.0}}, "structure": {"cell": {"a": 7.532, "b": 12.646, "c": 7.506, "beta": 112.36}, "sites": [["Na", "2a", 0, 0, 0], ["Na", "2a", 0, 0.322, 0], ["Na", "2b", 0, 0.4932, 0.5], ["Gd", "2a", 0, 0.6726, 0], ["I", "4c", 0.258, 0.5021, 0.2624], ["Br", "4c", 0.226, 0.6613, 0.7719], ["Br", "4c", 0.2501, 0.8296, 0.2284]], "relaxed_in": "r²SCAN+rVV10", "starting_structure": "a calculated one, made by putting other elements into a structure from the Materials Project or the Crystallography Open Database and relaxing it with the learned potential PET-OMat"}, "ground_state": {"method": "r²SCAN+rVV10", "program": "dft", "energy_above_hull_meV_per_atom": 20}, "notes_on_the_results": {"notes": ["The magnetic order is undecided, since the lowest states are too close to rank with confidence. One of them has opposed spins and no net moment, and the values are for another. The spins lie 7.4 Å or more apart and hardly couple, so they would be paramagnetic at all but the lowest temperatures.", "This is the lowest state found from six collinear starts. With the full k-points, and relaxed only where that promised a gain, the best other state, in which the share of Gd–Gd pairs that are opposed is all at 7.36 Å and all at 7.51 Å, lies within 0.1 meV per Gd of it."]}}